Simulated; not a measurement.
{"formula": "Be2GeSiP4", "space_group": "I-4", "property": "point defect", "of": {"defect": "Si on Ge's site"}, "method": {"name": "r²SCAN supercell at one k-point, searched from several starting structures in PBEsol, corrected for its size, and set against HSE06's band edges", "program": "VASP 6.6.1, with our DFT code for the band edges and the permittivity, and pydefect 0.10.1 for the correction", "known_error": "This sort of defect wasn't checked systematically, but donors' levels deeper than 0.1 eV were 0.4 eV from measured ones on average, and anion vacancies' 0.6 eV; formation energies were 0.5 eV off for Schottky and Frenkel pairs, nearly all in halides, and a like calculation of neutral oxygen vacancies was 0.8 eV off."}, "notes": ["Charges from +2 to −2 were calculated, in a supercell of 48 atoms whose images lie 9.6 Å apart. There, at one mean-value k-point, away from Γ, VASP relaxed 15 defect structures with PBEsol, and then, with r²SCAN, the best at each charge that the defect held. A relaxation stops, often at its first step in the second functional, once it is predicted to gain under 4 meV more in the first or 8 meV in the second, and that gain is counted. One that runs out of steps may have up to 50 meV left. The size correction (after Kumagai and Oba) uses a static permittivity of 10.2 to 10.6 by axis.", "An electron that might trap itself beside it wasn't sought. Only the nearest neighbours are listed, so longer bonds may be left out."], "values": {"host_band_gap_eV": 1.58, "stable_charges": [0], "transition_levels": [], "formation_energy_with_fermi_level_at_valence_band_top_eV": {"0": -0.02}, "formation_energy_with_fermi_level_in_mid_gap_eV": -0.02, "growth_for_these_energies": {"favours_the_defect": "most", "chemical_potentials_from_elements_at_0_K_eV": {"Si": -0.45, "Ge": 0.0}, "in_equilibrium_with": ["solid BeGeP₂ from the Materials Project", "solid BeSiP₂ from the Materials Project"]}}, "structure": {"cell": {"a": 5.152, "c": 10.293}, "sites": [["Be", "2a", 0, 0, 0], ["Be", "2c", 0, 0.5, 0.25], ["Ge", "2b", 0, 0, 0.5], ["Si", "2d", 0, 0.5, 0.75], ["P", "8g", 0.2306, 0.2437, 0.1274]], "relaxed_in": "r²SCAN", "starting_structure": "a calculated one from the Open Quantum Materials Database"}, "ground_state": {"method": "r²SCAN", "program": "our DFT code", "energy_above_hull_meV_per_atom": 0, "magnetic_order": "none"}, "notes_on_the_results": {"notes": ["Aligned by the mean electrostatic potential, HSE06's valence-band top lies 0.31 eV below r²SCAN's, and its conduction-band bottom 0.16 eV above r²SCAN's, whose gap is 1.11 eV with the supercell's settings. Unless it is said below, a deep level stays put while those edges move, so its depth changes by that edge's shift.", "The defect is neutral at every Fermi level, with no level in the gap.", "At a charge of 0, it has 4 P at 2.25 Å, where Ge had 4 P at 2.32 Å.", "When neutral it costs about nothing, so it mixes freely with the host.", "The remaining notes are on the crystal's structure and ground state.", "At its size, the gap in r²SCAN is typically 20 to 40% too narrow, by our tests, and can be under half the real one."]}, "run_times": {"this_property": ["Our DFT code, r²SCAN single point (8 atoms, 75 k-points): 7 s on 4 vCPUs (AMD EPYC).", "Our DFT code, HSE06 single point with band energies (8 atoms, 128 k-points, bands at 2 k-points): 36 s on 16 vCPUs (AMD EPYC).", "Our DFT code, r²SCAN single point with band energies (8 atoms, 128 k-points, bands at 4 k-points): 7 s on 4 vCPUs (AMD EPYC).", "Our DFT code, r²SCAN DFPT Γ-point phonons, permittivity and Born charges with their ground state (8 atoms, 128 k-points, 432-point k-mesh for the density and further k-points of its own for the field's response): 24 s on 16 vCPUs (AMD EPYC).", "pydefect, finite-size charge corrections, 12 runs: 2 to 3 s each on 4 vCPUs (AMD EPYC), summing to 28 s.", "Its runs, timed or not, include those on the perfect crystal, and any on an element, but not those behind its hull of competing phases."]}}